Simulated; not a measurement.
{"material": "amorphous Si₆₆Ca₃₄ oxynitride with 55% N", "family": "silicate glasses and oxynitrides", "design": {"base": "Si", "second": "Ca", "second_percent": 34, "third": null, "third_percent": 0, "fourth": null, "fourth_percent": 0, "nitrogen": 55}, "nominal_atomic_percent": {"Ca": 14.77, "N": 31.11, "O": 25.45, "Si": 28.67}, "method": "One cell of this glass, which learned potentials quenched from the melt and DFT then relaxed. One cell's values scatter about the glass's. Springs kept the hot anions from pairing. So fast a quench leaves more disorder than a real glass has, and the composition may really crystallise or unmix. VASP then calculated the cells in r²SCAN+rVV10 at one k-point, without spin. A cell counts as relaxed if no force is over 0.15 eV/Å. A learned potential proposes how the ions follow a strain or a field, and directions in which it slides are pinned. That can leave one cell's modulus a fifth too high. The moduli are Voigt's averages, an upper bound. Neighbours are counted within 1.32 times the cation's usual distance to its three nearest anions, and their means are over the cations. The mean bond length averages each kind of bond's median. The formation energy is from the elements' crystals and molecules, whose runs had their own cutoff and k-meshes, with no correction. The electrons' responses are plain r²SCAN's. The spectrum is of independent electrons on a finer mesh, with the empty bands raised by HSE06's shift. Tauc's line is fitted where α is 30,000 to 200,000 per cm, and no gap is given where it ends well below the cells' lowest transitions. The index is at 633 nm, from ε∞ in a finite field, with that spectrum's dispersion.", "check_against_measurements": {"summary": "Against measurements on dense films and bulk glasses of oxides and oxynitrides, this method's mean error, and its root-mean-square error in a change, were: density 1% low and 5% (45 cases); Young's modulus 18% low and 21% (29 cases); index 1% high and 3% (34 cases); dielectric constant κ 3% low and 37% (76 cases); Tauc gap 13% low and 23% (31 cases, and 1 with no value). Over amorphous materials of all sorts, they were 1% high and 2% for 50 bond lengths, and 1% high and 13% for 53 coordination numbers. No formation energy or thermal conductivity was compared.", "properties": {"density": {"bar": "met", "least_change_taken_as_resolved": "12%"}, "Young's modulus": {"bar": "missed, with an error in a change of 21% (23% among films), against a bar of 11% and 64% for predicting no change", "least_change_taken_as_resolved": "26%"}, "refractive index": {"bar": "missed, with an error in a change of 4.1% among films, against a bar of 3.5% and 19% for predicting no change", "least_change_taken_as_resolved": "7%"}, "dielectric constant κ": {"bar": "missed, with an error in a change of 37% (45% among films), against a bar of 15% and 90% for predicting no change", "least_change_taken_as_resolved": "45%"}, "Tauc gap": {"bar": "missed, with an error in a change of 23%, against a bar of 9% and 39% for predicting no change", "least_change_taken_as_resolved": "26%"}, "mean bond length": {"bar": "missed, with an error in a change of 2.7% among films, against a bar of 2% and 22% for predicting no change", "least_change_taken_as_resolved": "4%"}, "mean coordination number": {"bar": "missed, with an error in a change of 13% (15% among films), against a bar of 10% and 69% for predicting no change", "least_change_taken_as_resolved": "17%"}}}, "atoms_in_the_cell": {"Ca": 16, "N": 32, "O": 26, "Si": 29}, "density_g_per_cm3": 2.98, "youngs_modulus_gpa": 134.077, "mean_coordination": 4.8, "mean_bond_length_angstrom": 2.058, "formation_energy_ev_per_atom": -2.081, "static_dielectric_constant": 10.578, "refractive_index": 1.878, "tauc_gap_ev": 4.97, "bulk_modulus_gpa": 104.415, "shear_modulus_gpa": 52.13, "electronic_dielectric_constant": 3.435, "hse06_gap_between_levels_at_gamma_ev": 4.193, "failures": [], "structure_from_the_learned_potential": {"cubic_cell_side_angstrom": 10.9, "positions_angstrom": {"Ca": [[1.539, 4.244, 4.841], [0.404, 9.379, 8.958], [5.605, 8.376, 9.391], [7.529, 2.763, 7.687], [4.137, 3.084, 9.185], [0.193, 3.165, 1.533], [7.121, 1.438, 2.048], [10.751, 9.597, 5.905], [2.089, 1.133, 6.487], [9.165, 8.511, 2.263], [4.878, 7.034, 4.019], [0.694, 3.971, 8.172], [9.54, 5.988, 0.011], [6.646, 10.337, 7.414], [3.015, 9.204, 1.091], [2.553, 6.923, 7.118]], "N": [[4.049, 3.027, 2.338], [9.353, 6.339, 4.967], [2.264, 5.16, 2.655], [1.161, 7.752, 5.351], [8.053, 3.851, 5.612], [6.524, 1.944, 9.68], [2.115, 10.316, 10.234], [7.881, 4.449, 9.439], [2.333, 7.976, 2.884], [9.803, 2.301, 8.613], [7.863, 8.807, 8.738], [5.554, 4.415, 7.673], [9.151, 10.073, 4.352], [5.278, 5.61, 1.904], [3.962, 9.119, 4.854], [10.627, 6.551, 2.377], [2.587, 1.374, 8.679], [4.976, 3.385, 5.136], [10.195, 4.019, 3.633], [7.684, 6.255, 7.412], [8.665, 1.667, 4.013], [3.528, 5.021, 0.148], [1.548, 10.361, 4.561], [4.855, 10.586, 9.224], [4.994, 0.981, 3.628], [2.673, 9.522, 7.611], [8.903, 2.418, 0.362], [6.703, 10.415, 4.917], [2.673, 0.43, 2.098], [10.172, 7.714, 7.37], [8.435, 0.81, 6.721], [10.648, 2.485, 5.973]], "O": [[1.617, 6.942, 0.567], [6.771, 3.607, 3.219], [0.434, 1.562, 10.73], [0.148, 0.187, 7.436], [0.218, 1.165, 3.032], [7.213, 8.111, 3.465], [2.967, 3.621, 6.993], [4.561, 0.131, 6.309], [0.603, 5.44, 6.506], [5.858, 6.117, 9.832], [2.078, 5.939, 8.973], [2.533, 2.059, 4.335], [5.12, 0.854, 0.846], [7.013, 10.269, 10.778], [9.491, 10.761, 9.929], [0.638, 4.635, 10.662], [8.197, 5.556, 2.237], [3.854, 5.757, 5.737], [4.507, 7.733, 0.315], [7.907, 8.509, 6.136], [6.655, 3.708, 0.797], [9.003, 10.804, 1.862], [5.148, 8.472, 7.198], [6.598, 5.651, 4.901], [9.093, 8.34, 0.101], [2.913, 2.154, 0.176]], "Si": [[9.642, 0.453, 3.194], [4.321, 4.378, 6.471], [9.779, 1.53, 10.106], [3.739, 1.538, 1.483], [4.837, 6.18, 0.264], [4.006, 9.42, 6.595], [8.49, 7.809, 7.544], [9.654, 5.587, 3.353], [6.53, 3.986, 4.77], [6.766, 4.734, 2.035], [1.785, 0.671, 3.456], [1.913, 1.107, 10.221], [8.018, 5.638, 5.83], [6.699, 5.302, 8.577], [9.496, 3.038, 4.832], [5.856, 0.512, 10.276], [3.175, 10.608, 8.88], [1.943, 5.627, 10.523], [10.014, 1.426, 7.194], [10.794, 6.812, 6.016], [7.576, 3.118, 10.453], [3.647, 4.622, 1.867], [8.138, 0.478, 5.132], [4.18, 2.387, 3.938], [7.692, 9.043, 4.633], [1.457, 6.662, 2.265], [2.153, 8.765, 4.351], [4.999, 10.648, 4.711], [8.388, 9.544, 10.156]]}}, "structure_relaxed_by_dft": {"cubic_cell_side_angstrom": 10.894, "positions_angstrom": {"Ca": [[1.549, 4.236, 4.845], [0.386, 9.351, 8.992], [5.602, 8.377, 9.384], [7.539, 2.772, 7.688], [4.129, 3.081, 9.178], [0.199, 3.16, 1.534], [7.104, 1.457, 2.036], [10.715, 9.586, 5.906], [2.065, 1.14, 6.482], [9.149, 8.499, 2.256], [4.864, 7.015, 4.028], [0.697, 3.958, 8.173], [9.565, 5.973, 0.025], [6.64, 10.353, 7.41], [3.017, 9.204, 1.087], [2.545, 6.912, 7.125]], "N": [[4.057, 3.026, 2.339], [9.348, 6.334, 4.966], [2.255, 5.161, 2.649], [1.157, 7.751, 5.354], [8.067, 3.856, 5.606], [6.523, 1.943, 9.674], [2.103, 10.309, 10.223], [7.878, 4.442, 9.423], [2.312, 7.989, 2.875], [9.802, 2.305, 8.61], [7.86, 8.828, 8.733], [5.55, 4.406, 7.672], [9.13, 10.071, 4.324], [5.275, 5.611, 1.912], [3.949, 9.114, 4.85], [10.619, 6.543, 2.361], [2.586, 1.373, 8.674], [4.984, 3.367, 5.143], [10.205, 4.016, 3.633], [7.667, 6.263, 7.408], [8.666, 1.672, 3.997], [3.53, 5.013, 0.149], [1.534, 10.363, 4.566], [4.851, 10.573, 9.211], [4.993, 0.967, 3.615], [2.674, 9.495, 7.614], [8.89, 2.42, 0.373], [6.693, 10.404, 4.937], [2.662, 0.439, 2.091], [10.175, 7.702, 7.38], [8.43, 0.824, 6.707], [10.661, 2.463, 5.967]], "O": [[1.61, 6.94, 0.555], [6.772, 3.602, 3.219], [0.434, 1.577, 10.729], [0.135, 0.168, 7.444], [0.215, 1.166, 3.021], [7.187, 8.099, 3.479], [2.963, 3.609, 6.987], [4.54, 0.138, 6.302], [0.613, 5.431, 6.507], [5.862, 6.122, 9.829], [2.085, 5.913, 8.964], [2.535, 2.053, 4.33], [5.112, 0.852, 0.84], [7.007, 10.263, 10.779], [9.49, 10.771, 9.922], [0.642, 4.626, 10.66], [8.203, 5.55, 2.231], [3.838, 5.743, 5.725], [4.5, 7.73, 0.31], [7.948, 8.528, 6.144], [6.65, 3.713, 0.798], [8.994, 10.795, 1.831], [5.172, 8.48, 7.181], [6.579, 5.644, 4.907], [9.125, 8.345, 0.085], [2.91, 2.168, 0.171]], "Si": [[9.628, 0.453, 3.172], [4.323, 4.367, 6.469], [9.773, 1.543, 10.108], [3.732, 1.546, 1.476], [4.837, 6.173, 0.269], [4.002, 9.412, 6.593], [8.489, 7.808, 7.554], [9.657, 5.583, 3.35], [6.536, 3.972, 4.777], [6.762, 4.738, 2.039], [1.777, 0.673, 3.453], [1.909, 1.108, 10.219], [8.01, 5.643, 5.829], [6.699, 5.304, 8.57], [9.509, 3.028, 4.829], [5.849, 0.511, 10.264], [3.166, 10.595, 8.873], [1.951, 5.616, 10.521], [10.008, 1.424, 7.195], [10.787, 6.801, 6.017], [7.572, 3.124, 10.449], [3.644, 4.618, 1.872], [8.13, 0.483, 5.118], [4.189, 2.377, 3.937], [7.689, 9.04, 4.64], [1.452, 6.663, 2.26], [2.14, 8.768, 4.349], [4.993, 10.632, 4.704], [8.39, 9.554, 10.155]]}}, "run_times": ["melt and quench on the learned potential PET-MAD-S 1.6 (with VASP's single points, to correct its pressure), 6 runs (97 to 103 atoms): 5,312 to 5,981 s each on 4 vCPUs (AMD EPYC).", "r²SCAN+rVV10 relaxation in VASP, 6 runs (97 to 103 atoms): 256 to 690 s each on 16 vCPUs (AMD EPYC, Intel Xeon).", "r²SCAN response to a field in VASP, 4 runs (97 to 103 atoms): 845 to 1,074 s each on 16 vCPUs (AMD EPYC, Intel Xeon).", "r²SCAN+rVV10 force constants in VASP, 4 runs (97 to 103 atoms): 319 to 634 s each on 16 vCPUs (AMD EPYC, Intel Xeon).", "r²SCAN+rVV10 elastic constants in VASP, 6 runs (97 to 103 atoms): 473 to 803 s each on 16 vCPUs (AMD EPYC, Intel Xeon).", "HSE06 levels in VASP, 4 runs (97 to 103 atoms): 116 to 198 s each on 16 vCPUs (AMD EPYC).", "r²SCAN optical spectrum in VASP, 4 runs (97 to 103 atoms): 417 to 674 s each on 16 vCPUs (AMD EPYC, Intel Xeon)."]}